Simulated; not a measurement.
{"formula": "WTeBr9", "space_group": "P2_1/m", "property": "magnetic ground state among collinear orders", "method": {"name": "r²SCAN+U+rVV10 (U = 3 eV on W)", "program": "dft", "known_error": "On oxides and halides with a U in our tests, it told rightly whether a magnet has a net moment or is an antiferromagnet in 158 of 184, missed measured ordered moments by 0.3 μB on average, and gave an order to 10 of 11 that really have none. Its competing phases and elements may have used any of our builds. Put on one zero, their energies agreed within 0.13 meV per atom in nine of ten, but about one magnetic run in fifty ended in another state."}, "notes": ["The moments are spins alone, and a site's is that within a sphere whose radius is about 0.4 of its atom's shortest bond. That holds only a third to three quarters of a 4d or 5d ion's spin.", "The values with spin–orbit coupling rest on a further run, with no atom moved and the spins started along c. All the others leave it out.", "The magnetic orders were compared without spin–orbit coupling, which is strong on W, and can change which is lowest."], "caution": "Some of these results are doubtful; see the notes after them.", "structure": {"cell": {"a": 6.565, "b": 11.269, "c": 9.857, "beta": 103.03}, "sites": [["W", "2e", 0.1403, 0.25, 0.1404], ["Te", "2e", 0.2621, 0.25, 0.542], ["Br", "2e", 0.502, 0.25, 0.3158], ["Br", "2e", 0.7805, 0.25, 0.0011], ["Br", "2e", 0.9627, 0.25, 0.6641], ["Br", "4f", 0.0326, 0.0956, 0.3055], ["Br", "4f", 0.2566, 0.0918, 0.01], ["Br", "4f", 0.4657, 0.0823, 0.6782]], "relaxed_in": "r²SCAN+U+rVV10 (U = 3 eV on W)", "starting_structure": "a calculated one from the Materials Project"}, "values": {"magnetic_order": "antiferromagnetic", "kind_of_order_is_decided_in_this_method": true, "net_moment_μB_per_formula_unit": 0.0, "site_moments_μB": {"W": [0.74, -0.74]}, "with_spin_orbit": {"sizes_of_spin_moments_μB": {"W": 0.72}}, "without_it_on_the_same_k_points": {"sizes_of_spin_moments_μB": {"W": 0.74}}, "list_of_orders": [{"order": "the ground state's order (spins opposed in none of the W–W pairs at 6.36 Å, all at 6.57 Å and none at 9.45 Å)", "energy_meV_per_magnetic_atom": -1.6}, {"order": "spins opposed in none of the W–W pairs at 6.36 Å, all at 6.57 Å and all at 9.45 Å", "energy_meV_per_magnetic_atom": -1.4}, {"order": "parallel spins", "energy_meV_per_magnetic_atom": 0}, {"order": "spins opposed in none of the W–W pairs at 6.36 Å, none at 6.57 Å and all at 9.45 Å", "energy_meV_per_magnetic_atom": 0.2}, {"order": "spins opposed in all of the W–W pairs at 6.36 Å, all at 6.57 Å and none at 9.45 Å", "energy_meV_per_magnetic_atom": 2.1}]}, "ground_state": {"method": "r²SCAN+U+rVV10", "program": "dft", "energy_above_hull_meV_per_atom": 13}, "notes_on_the_results": {"notes": ["By their coarse meshes of k-points, the list's energies can be several meV off.", "Spins are parallel out to 6.36 Å, and opposed in all of the W–W pairs at 6.57 Å and in all at 8.22 Å. The spins form alternating (1 0 −1) layers, 6.0 Å apart. With its spins parallel, the net moment is 1.00 μB per formula unit, which counts the spin outside the spheres too.", "This is the lowest state found from 11 collinear starts. The list's distances and energies, per W, are from rougher runs with fewer k-points, on the structure relaxed from parallel spins. With the full k-points, and relaxed only where that promised a gain, this state lies 1.6 meV per W below parallel spins. Relaxing this order promised next to no gain, so its structure is the one to which the parallel start relaxed. The list leaves out further states, from +0.3 up.", "The electrons with a U may settle in several states, and this is the lowest that a search found in this cell.", "The gap in r²SCAN+U+rVV10 may be too narrow, but a U on Mo or W can also open a gap in a crystal that is really a metal."]}}